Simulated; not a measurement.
{"formula": "Cu2RhSe4", "space_group": "P2/m", "property": "optical response and colour of a metal", "method": {"name": "r²SCAN", "program": "dft", "known_error": "In our tests on 21 metals, its reflectance near 633 nm missed the measured one by 4 percentage points in the median, but by 19 to 28 in copper, TiN and AuAl₂, and in an earlier test by 38 in VN."}, "notes": ["The spectrum is that of independent particles, without local fields or spin–orbit coupling. The free electrons' damping isn't calculated, but taken as 0.1 eV. The transitions between bands are smeared by 0.1 eV, and their lifetimes, which would smooth peaks and dips, are left out.", "A reflectance is a flat surface's at normal incidence, and the colour is that of its mirror reflection in daylight. They and ε are means over polarisations. The film is free-standing and has that mean ε, and the sunlight is AM1.5G. The sphere is far smaller than the wavelength, and a value for a range is a mean over photon energy.", "r²SCAN puts the filled d bands of Cu too high, so any transitions from them begin too low, in a true metal by some tenths of an eV.", "The lowest plasmon is taken as the first energy at which ε₁ rises through zero with an ε₂ under 2, or under 5 if that zero is sharp. The strongest peak of energy loss can lie far higher. Over 8 eV ε₁ often grazes zero, so the plasmon can be many eV wide, and another zero could have counted. Its energy hasn't been tested against measurement."], "structure": {"cell": {"a": 5.986, "b": 3.852, "c": 6.34, "beta": 113.62}, "sites": [["Cu", "2m", 0.3395, 0, 0.624], ["Rh", "1b", 0, 0.5, 0], ["Se", "2m", 0.0113, 0, 0.2571], ["Se", "2n", 0.4463, 0.5, 0.168]], "relaxed_in": "r²SCAN", "starting_structure": "a calculated one from the Alexandria database"}, "values": {"unscreened_plasma_energy_of_free_electrons_eV": 2.79, "least_unscreened_plasma_energy_over_polarisations_eV": 2.39, "polarisation_of_plasmon_and_onset": "in the direction in which the crystal conducts best", "lowest_plasmon_eV": 19.51, "interband_onset_eV": null, "reflectance_percent": {"450 nm": 45, "550 nm": 43, "633 nm": 39, "650 nm": 39}, "permittivity_at_633_nm": {"ε1": 8.9, "ε2": 12}, "interband_ε2": {"0.5 eV": 20, "0.75 eV": 16, "1 eV": 16, "1.25 eV": 11, "1.5 eV": 11, "2 eV": 12, "3 eV": 12, "5 eV": 7.2}, "colour_CIELAB": {"L*": 72, "a*": -4, "b*": -3, "C*": 5}, "sunlight_absorbed_by_an_opaque_piece_percent": 57, "daylight_through_a_10_nm_film_percent": 30, "width_of_hyperbolic_range_eV": 0.0, "absorption_of_a_small_sphere_in_water_um2_per_um3": {"400 to 700 nm": 14, "700 to 1350 nm": 7.0}, "mean_interband_ε2_from_800_to_2500_nm": 14}, "ground_state": {"method": "r²SCAN", "program": "dft", "energy_above_hull_meV_per_atom": 27, "magnetic_order": "none"}, "notes_on_the_results": {"notes": ["The free electrons' plasma energy is 2.79 eV (3.1 at 12° from c, 2.8 along b and 2.4 at 35° from a). The plasmon is given for light polarised in the direction in which the crystal conducts best. That polarisation's ε₁ first rises through zero at 0.65 eV, but with an ε₂ of 22 that is too damped to count as a plasmon. The lowest zero that is sharp, or has little loss, is the plasmon at 19.51 eV.", "Up to 8 eV, the mean ε₂ of the transitions between bands has local peaks of 16 at 2.4 eV and 7.9 at 4.7 eV. For light polarised in the direction in which the crystal conducts best, the ε₂ of the transitions between bands is already over 1 at 0.3 eV, the lowest energy that is looked at, so no onset is given. A clear window, in which it stays under 1 just above the plasmon, is looked for only where the plasmon lies under 5 eV.", "At 633 nm, by axis, ε is 5.7 + 16i nearly perpendicular to the ab plane, 8.7 + 8.9i along b and 12 + 11i at 4° from a. Depending on the polarisation, the reflectance runs from 35 to 46%, a contrast of 11 points.", "Between 0.5 and 5 eV, a small sphere of it in water absorbs with its most prominent peak at 1.13 eV, where its cross-section for each volume is 8.2 μm² per μm³ and ε is 0.05 + 8.0i for the polarisation that absorbs most. By 5 eV that cross-section has risen further, to 50. The sphere's plasmon needs ε₁ near −3.5 and a small ε₂.", "From 5.96 eV to 8 eV, the highest that is looked at, ε₁ is negative for one polarisation and positive for another, and that is the widest of several such stretches. But to count as hyperbolic it has to be larger in size than ε₂ in both, and no such range is 0.05 eV wide. Within that stretch it comes nearest at 7.00 eV, where ε is −1.4 + 5.2i at 14° from c and 2.1 + 4.7i along b."]}, "run_times": {"this_property": ["r²SCAN single point with independent-particle optics (7 atoms, 504 k-points, 252-point k-mesh for the optics, 105 bands, k·p interpolation between the k-points): 89 s on 4 vCPUs (AMD EPYC)."]}}